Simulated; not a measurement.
{"formula": "ScCuSn2", "space_group": "Cmcm", "property": "electric field gradients and quadrupole couplings", "method": {"name": "r²SCAN", "program": "dft", "known_error": "In our tests on 74 crystals, 83 quadrupole couplings of various elements lay typically 10% from the measured ones, and within 25% four times in five, though small ones can be far off."}, "notes": ["The gradients are for atoms at rest. Vzz is the tensor's principal value of largest size. A coupling is the size of eQVzz/h, for the isotope's tabulated quadrupole moment Q (Stone, IAEA, INDC(NDS)-0833, 2021). A site's number counts its element's sites in the structure's order.", "Spin–orbit coupling is left out, which can move the gradients at and beside Sn. In our tests it moved some heavy elements' by next to nothing, and Bi's in Bi₂Se₃ by over half.", "The remaining notes are on the crystal's structure and ground state.", "r²SCAN puts grey tin, the reference for Sn, about 0.1 eV per atom too far below white tin, the metal (against the real difference in Mehl et al., arXiv:2010.07168). So a metal's formation energy can be about 0.1 eV too high for each Sn atom, as our fit to measured intermetallics also finds, with a wide scatter. That changes its energy above the hull only where elemental Sn is a competing phase."], "caution": "Some of these results are doubtful; see the notes after them.", "structure": {"cell": {"a": 3.916, "b": 18.393, "c": 4.771}, "sites": [["Sc", "4c", 0, 0.0991, 0.25], ["Cu", "4c", 0, 0.3286, 0.25], ["Sn", "4c", 0, 0.4613, 0.25], ["Sn", "4c", 0, 0.7356, 0.25]], "relaxed_in": "r²SCAN", "starting_structure": "a guess, made by putting other elements into a known structure and scaling its cell"}, "values": {"sites": {"Sc": {"Vzz_1e21_V_per_m2": 1.27, "asymmetry": 0.47, "isotope": "45Sc", "quadrupole_coupling_size_MHz": 6.77, "highest_NQR_line_MHz": 1.42}, "Cu": {"Vzz_1e21_V_per_m2": 1.81, "asymmetry": 0.01, "Vzz_axis": "along c", "isotope": "63Cu", "quadrupole_coupling_size_MHz": 9.64, "highest_NQR_line_MHz": 4.82}, "Sn1": {"Vzz_1e21_V_per_m2": 13.1, "asymmetry": 0.79}, "Sn2": {"Vzz_1e21_V_per_m2": 13.2, "asymmetry": 0.83}}}, "ground_state": {"method": "r²SCAN", "program": "dft", "energy_above_hull_meV_per_atom": 295, "magnetic_order": "none"}, "notes_on_the_results": {"notes": ["By Löwdin's projections, Cu's d orbitals hold 9.74 electrons, and dxy + dx²−y² − (dxz + dyz)/2 − dz² is +0.01, with z along the axis of Vzz. These counts move charge from anions to cations, so they compare only between sites with like neighbours, and to about 0.03 electron. A positive imbalance makes Vzz more positive, but uneven p orbitals, which aren't counted, often outweigh it.", "At Sc, Sn1 and Sn2, a coarser mesh of k-points may change the gradient by up to a quarter, or by 0.04 × 10²¹ V/m² where it is small.", "Where the asymmetry is near 1, Vzz's sign and axis say little.", "The remaining notes are on the crystal's structure and ground state.", "The crystal's relaxation moved far from the starting structure."]}, "run_times": {"this_property": ["r²SCAN single point with electric field gradients, 2 runs (8 atoms): 13 s (1,188 k-points) and 20 s (2,340 k-points) on 16 vCPUs (AMD EPYC).", "r²SCAN single point (8 atoms, 560 k-points): 32 s on 4 vCPUs (AMD EPYC).", "Together these used 11 vCPU-minutes."]}}